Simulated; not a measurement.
{"property": "adsorption energy", "adsorbate": "pyridine", "adsorbate_name": "pyridine", "adsorbate_formula": "C5H5N", "surface": "bare Re(0001)", "series": ["Adsorption of pyridine on the close-packed faces of bare metals, changing the metal"], "definition": "The energy of the slab with one adsorbate, less those of the relaxed clean slab and the free adsorbate, so that a negative one means binding. It has no zero-point, thermal or spin–orbit term.", "method": "Plane-wave PAW DFT, with a dipole correction and Gaussian smearing of 0.2 eV, extrapolated to none. r²SCAN+rVV10 relaxed the slabs at a cutoff of 570 eV with a shifted 2×2 mesh, and their energies are single points with a Γ-centred 3×3 mesh. rev-vdW-DF2 and vdW-DF2 each relaxed the lowest structure and its references again, with no search of its own (so a looser form may be lower in it) and with the slab scaled to its own lattice, at 510 eV (570 for vdW-DF2). The free adsorbate is in a box, at Γ with 0.01 eV of smearing, relaxed from a conformer that the learned potential OrbMol chose. The DFT code's cutoffs are the middle of a smooth edge, and its single points have its search for lower electronic states. The slab's runs have no spin.", "slab": "The slab was cut from the bulk crystal, with 4 atomic layers. The lowest 2 are held at the bulk's places. Its cell has 64 Re, and one adsorbate on one side, which is 0.95 per nm².", "search": "The learned potential PET-MAD with D3 and another learned potential proposed poses from 240 starts and 64 further moves. DFT took a few steps in 10 trials, and went on to relax 1. The search was for the whole molecule, and didn't look for its reactions, whose products may lie much lower. Starts were put in contact, so a barrier may lie between the gas and a structure here.", "known_errors": "Against 16 measured energies of NH₃ and small organic molecules on Cu, Ag, Au and Pt, r²SCAN+rVV10 failed our check. It missed them by 0.22 eV on average (31% of their mean), always binding too strongly, and changes between like cases by 0.22 eV (42%). The other methods' errors in the energies were 11% in rev-vdW-DF2, 34% in vdW-DF2 and 55% in RPBE (4 cases). Against the RPA on its own structures, on Cu, Ru, Mo and TiN, r²SCAN+rVV10 bound molecules more strongly by 0.42 eV on average (44%, in 38 cases), and atoms and radicals by 0.45 eV (12%, in 17). rev-vdW-DF2 did so by 21% and 13%. In 70 random cases, two searches that were at least as thorough as this one differed by over 0.05 eV in five (by up to 1.2 eV, or about 50%), and in a sixth only one of them found a minimum with the molecule whole. So a lower structure is missed in a few per cent or more. In 25 cases, 1.3 to 2 times the area moved the energy by 0.02 eV on average (1%), and 0.19 at most. On ten metallic faces two more held layers moved CO's and O's energies by 0.06 eV on average (2%), and by 0.13 at most.", "adsorption_energy_eV": {"r²SCAN+rVV10": -2.64, "rev-vdW-DF2": -2.24, "vdW-DF2": -0.5}, "agreement": "The 3 functionals agree on the sign. They span 2.14 eV, or 81% of r²SCAN+rVV10's value.", "log10_of_the_desorption_rate_per_s": {"about": "Only an estimate, which takes the binding energy for the barrier. Its prefactor of 1e16 per second is assumed, and could be off by two or three powers of ten. Each 0.1 eV of error in the energy is about another, and r²SCAN+rVV10 mostly binds too strongly, so the true rate is probably higher, and may lie outside the range. A reaction may come first.", "150 °C": {"r²SCAN+rVV10": -15, "range_over_the_functionals": [-15, 10]}, "300 °C": {"r²SCAN+rVV10": -7, "range_over_the_functionals": [-7, 12]}}, "in_r²SCAN+rVV10": {"geometry": {"about": "A bond here is a distance within 0.4 Å of the sum of two covalent radii, or 0.3 Å with H.", "binding": "Its N is bonded to 1 Re of the surface; 4 of its C are each bonded to 1 Re of the surface; 1 of its C is bonded to 2 Re of the surface.", "bonds_to_the_surface": {"adsorbate N (which had bonds to 2 C) to surface Re": {"ang": [2.11], "bond_index_ICOBI": [0.41]}, "adsorbate C (which had bonds to 2 C and 1 H) to surface Re": {"ang": [2.2, 2.2, 2.56, 2.56], "bond_index_ICOBI": [0.39, 0.39, 0.19, 0.18]}, "adsorbate C (which had bonds to 1 C, 1 H and 1 N) to surface Re": {"ang": [2.53, 2.53], "bond_index_ICOBI": [0.19, 0.19]}}, "height_of_its_lowest_C_over_the_outermost_Re_ang": 2.09, "its_most_changed_bonds_free_and_adsorbed_ang": {"C–C": [[1.388, 1.447], [1.388, 1.446], [1.389, 1.434], [1.389, 1.433]], "C–N": [[1.334, 1.387], [1.334, 1.387]], "C–H": [[1.083, 1.097], [1.086, 1.099], [1.086, 1.098], [1.083, 1.082]]}, "largest_move_in_the_slab_but_for_H_ang": {"Re": 0.08}, "shortest_distance_to_its_periodic_images_ang": 6.69}, "parts_of_the_energy_eV": {"straining_the_slab": 0.14, "straining_the_adsorbate": 1.28, "joining_the_two_in_those_shapes": -4.06}, "rVV10's_term_within_the_whole_eV": -0.74, "bader_charges_e": {"net_on_the_adsorbate's_atoms": -0.83, "at_its_closest_bonds_before_and_after": {"adsorbate N (which had bonds to 2 C)": [-1.24, -1.16], "adsorbate C (which had bonds to 1 C, 1 H and 1 N)": [0.58, 0.28], "adsorbate C (which had bonds to 2 C and 1 H)": [-0.02, -0.16], "surface Re": [-0.08, 0.26]}}, "dipole_of_the_free_adsorbate_debye": 2.27, "work_function_clean_and_covered_eV": [5.11, 4.26], "d_band_centre_of_the_clean_site_from_the_fermi_level_eV": {"Re": -0.39}, "structure": {"about": "In Å, from the slab's nearest atom, with z along the outward normal.", "cell_ang": [[11.006, 0.0, 0.0], [-5.503, 9.532, 0.0], [0.0, 0.0, 28.0]], "adsorbate": ["C 0.00 3.10 2.05", "C -1.25 2.39 2.21", "C -1.18 0.96 2.05", "N 0.00 0.24 2.10", "C 1.18 0.96 2.05", "C 1.25 2.39 2.20", "H 0.00 4.16 2.33", "H -2.10 2.85 2.69", "H -2.07 0.37 2.31", "H 2.07 0.37 2.31", "H 2.10 2.85 2.69"], "nearest_atoms_of_the_slab": ["Re 0.00 0.00 0.00", "Re 1.41 2.44 0.01", "Re -1.41 2.45 0.02", "Re 0.01 4.85 -0.05", "Re 2.78 0.02 -0.05", "Re -2.78 0.02 -0.06", "Re 2.77 4.81 -0.06", "Re -2.77 4.81 -0.07", "Re 4.14 2.43 -0.06", "Re -4.14 2.43 -0.06", "Re 1.38 -2.36 -0.06", "Re -1.38 -2.37 -0.06"]}}, "as_the_other_functionals_relaxed_it": {"rev-vdW-DF2": {"lattice_longer_by_percent": 0.5, "bond_from_its_N_to_Re_ang": 2.13}, "vdW-DF2": {"lattice_longer_by_percent": 3.0, "binding": "Its N is bonded to 1 Re of the surface; 2 of its C are each bonded to 1 Re of the surface.", "bond_from_its_N_to_Re_ang": 2.29}}, "orbital_levels_from_the_vacuum_eV": {"about": "An empty level within 1.2 eV of the vacuum is left out.", "r²SCAN+rVV10": {"free_adsorbate": {"highest_filled": -6.22, "lowest_empty": -1.66}}}, "runs_below": "They are those on the slab with its adsorbate, and any that ran out of memory. The references' had like inputs, and are left out with their warnings. The first steps were stopped after six on purpose, which the DFT code can call a failure.", "run_times": ["relaxations with a learned potential, and not DFT (75 atoms): 23 s on one shared H100.", "search for poses with the learned potential PET-MAD-S 1.6.0 and D3 (75 atoms): 842 s on 16 vCPUs (AMD EPYC).", "r²SCAN+rVV10 first steps from several poses in the DFT code, 3 runs (75 atoms): 488 to 1,203 s each on 8 vCPUs (AMD EPYC, Intel Xeon).", "r²SCAN+rVV10 relaxation (75 atoms): 199 s on 8 vCPUs (Intel Xeon).", "run in the DFT code that needed more memory: 868 s on 8 vCPUs (Intel Xeon).", "r²SCAN+rVV10 single point (75 atoms): 332 s on 16 vCPUs (AMD EPYC).", "rev-vdW-DF2 relaxation (75 atoms): 203 s on 8 vCPUs (Intel Xeon).", "rev-vdW-DF2 single point (75 atoms): 153 s on 8 vCPUs (Intel Xeon).", "vdW-DF2 relaxation (75 atoms): 631 s on 8 vCPUs (Intel Xeon).", "vdW-DF2 single point (75 atoms): 99 s on 8 vCPUs (AMD EPYC)."]}